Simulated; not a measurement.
{"formula": "ZnTiNb2O8", "space_group": "P2", "property": "band gap under pressure", "method": {"name": "r²SCAN, from cells of slightly less and more volume with the shape and atoms relaxed, at 0 K", "program": "dft", "known_error": "In our tests of r²SCAN on nine mostly stiff crystals without moments, the gap's dE/d ln V was on average 1.0 eV from the measured one and its dE/dP 7 meV per GPa, though a soft crystal's error per GPa can be many times that."}, "notes": ["The remaining notes are on the crystal's structure and ground state.", "The gap in r²SCAN is typically 20 to 30% too narrow, by our tests."], "caution": "Some of these results are doubtful; see the notes after them.", "structure": {"cell": {"a": 4.699, "b": 5.687, "c": 4.958, "beta": 91.54}, "sites": [["Zn", "1a", 0, 0, 0], ["Ti", "1c", 0.5, 0.4727, 0], ["Nb", "1b", 0, 0.6172, 0.5], ["Nb", "1d", 0.5, 0.1098, 0.5], ["O", "2e", 0.2255, 0.9125, 0.3399], ["O", "2e", 0.2428, 0.6777, 0.8198], ["O", "2e", 0.2627, 0.4213, 0.3197], ["O", "2e", 0.291, 0.2021, 0.8141]], "relaxed_in": "r²SCAN", "starting_structure": "a calculated one from the Materials Project"}, "values": {"gap_slope_with_pressure_meV_per_GPa": 2.4, "gap_slope_with_log_volume_eV": -0.41, "least_direct_gap_slope_with_log_volume_eV": -0.9, "hydrostatic_bulk_modulus_GPa": 172}, "ground_state": {"method": "r²SCAN", "program": "dft", "energy_above_hull_meV_per_atom": 23, "band_gap_eV": 2.97, "magnetic_order": "none"}, "notes_on_the_results": {"notes": ["With 2% less and more volume (steps of 0.02 in ln V), and the shape and atoms relaxed, the pressure changes by +3.58 and −3.29 GPa, which is a bulk modulus of 172 GPa. Each 1% of volume changes a by 0.21%, b by 0.52% and c by 0.27%, and the angles too.", "The r²SCAN gap changes by +7 meV when squeezed and by −9 meV when stretched, so dE/d ln V is −0.41 eV and dE/dP is 2.4 meV per GPa.", "The least direct gap changes by +19 meV when squeezed and by −17 meV when stretched, so its dE/d ln V is −0.90 eV and its dE/dP is 5.2 meV per GPa.", "A slope of under 1 eV in the volume is within the method's error, so even its sign is unsure."]}, "run_times": {"this_property": ["r²SCAN relaxation in a fixed cell, 7 runs (12 atoms, 300 k-points): from 21 s to 37 s (both of those: 5 steps) on 16 vCPUs, summing to 3.2 min.", "r²SCAN single point with band energies, 3 runs (12 atoms, 72 k-points, bands at 99 k-points): 20 to 23 s each on 4 vCPUs (AMD EPYC), summing to 64 s.", "Together these used 56 vCPU-minutes."]}}